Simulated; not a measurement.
{"conductor": "Rh (fcc)", "space_group": "Fm-3m (225)", "shape": "a free-standing (110) film", "atoms_in_the_bare_cut's_repeat": "Rh10", "nominal_thickness_nm_at_r²SCAN's_lattice": 1.35, "series": ["The (110) films of Rh (fcc)"], "about": "The ballistic conductance counts the channels that are open along the current, with the atoms at rest. It's the most that this perfect periodic structure could pass, with ideal contacts, and isn't a resistivity: a real line conducts far less once it's longer than a mean free path, and roughness can scatter its surface's states most.", "method": "Plane-wave PAW DFT in VASP, in r²SCAN, PBEsol, RPBE and PBEsol+SOC, at 450 eV, with the datasets Rh_pv, about 15 Å of vacuum and no dipole correction. The structure is r²SCAN's, and in PBEsol and RPBE it's scaled evenly to that method's own bulk volume, without being relaxed again. PBEsol+SOC adds spin–orbit coupling to PBEsol's converged potential, without further self-consistency. The self-consistent run, which gives the work function, has a Gaussian smearing of 0.06 eV, and k-points that span 60 Å or more. In its fixed potential we took the bands and their slopes at 204 k-points in r²SCAN. Our own script then continued each level linearly across its cell of that mesh, found the chemical potential at 300 K, and averaged the number of open channels over the electrons' energies. The bulk's values are calculated likewise, along the same direction. The nominal thickness is that of a layer that holds the conductor's atoms at the bulk's mean volume for an atom. The excess energy is at 0 K, over as much of the bulk crystal as its atoms make. 1 fΩ m² is 10⁻¹⁵ Ω m², and one quantum is 77.5 µS.", "structure_found_by": "It's a flat cut through the crystal. It keeps r²SCAN's bulk lattice along its plane, in the shortest repeat. PBEsol relaxed all its atoms, both as cut and from a shaken start with no symmetry. The shaken one ended no lower, to within 5 meV, so r²SCAN then relaxed the other. Longer repeats and other packings weren't searched, so it needn't be the lowest form, and a real film might reconstruct or break up. r²SCAN's relaxation has 0.1 eV of smearing, and k-points that span 40 Å or more. With those it also tried a start with parallel moments and one with mixed signs. The cell is 0.023 eV lower with moments, so it was relaxed again with them, and the other methods start from those. Each method's final run also started from larger moments, whose state is taken, with no further relaxation, if it's over 3 meV lower. Another magnetic order may be lower still.", "tests": "Our sums gave free electrons' exact conductance within 1% in one, two and three dimensions, but they can miscount at a node or a small gap, usually upwards, unless the mesh there is very fine. Several metals' bulk conductances are within about 1% of those that a second code, our DFT code, gave by another method, and CoSi's and CuAl2's within 3%. A finer mesh moved most tested bulks' by at most about 1%. In seven films, of Cu, Ru, Mo, NiAl, MoP, CoSi and NbAs, a cutoff of 600 eV, 5 Å more vacuum, denser k-points or a finer mesh for the bands moved r²SCAN's conductance by at most 1.1%, its excess energy by 0.4% and its work function by 0.03 eV (0.7%). ", "lab_check": "The conductance hasn't been checked against measurements. The work functions missed our check, on 24 clean faces of ten elements, in films of 1.5 nm or more, against Derry, Kern and Worth's recommended values (as arXiv:1902.07811 quotes them). On average r²SCAN's were 0.28 eV (5.9%) off, PBEsol's 0.20 eV (4.2%) and RPBE's 0.41 eV (8.7%), mostly too low, where our mark was 5%. Their changes between faces were 38 to 43% off, against a mark of 35%, though about 89% had the right sign.", "doubts": ["Some of these results are doubtful; see the notes after them."], "results": {"r²SCAN": {"ballistic_conductance_along": {"[1-10]": {"in_quanta_of_2e2_over_h_per_nm_of_width": 26.6, "per_area_of_the_cross_section_per_fOhm_m2": 1.53, "the_bulk's_per_fOhm_m2": 2.31, "over_the_bulk's": 0.663, "quanta_with_the_chemical_potential_shifted_by_eV": {"-0.2": 28.5, "-0.1": 27.6, "+0.1": 25.0, "+0.2": 25.2}, "percent_in_the_up_spin": 50, "conductivity_over_the_bulk's_if_all_states_had_one_lifetime": 0.503}, "[001]": {"in_quanta_of_2e2_over_h_per_nm_of_width": 20.3, "per_area_of_the_cross_section_per_fOhm_m2": 1.17, "the_bulk's_per_fOhm_m2": 2.38, "over_the_bulk's": 0.492, "quanta_with_the_chemical_potential_shifted_by_eV": {"-0.2": 23.7, "-0.1": 21.8, "+0.1": 19.8, "+0.2": 19.9}, "percent_in_the_up_spin": 50, "conductivity_over_the_bulk's_if_all_states_had_one_lifetime": 0.27}}, "density_of_states_at_the_chemical_potential_per_eV_and_atom_of_the_conductor": 1.25, "the_bulk's_density_of_states": 1.23, "work_function_eV": 4.64, "excess_energy_eV_per_atom": 0.33, "excess_energy_per_nominal_surface_J_m2": 2.59, "moments_in_the_atoms'_spheres_muB": {"least": -0.83, "most": 0.83, "sum": 0.0}}, "PBEsol": {"lengths_scaled_by": 0.9935, "ballistic_conductance_along": {"[1-10]": {"in_quanta_of_2e2_over_h_per_nm_of_width": 28.8, "per_area_of_the_cross_section_per_fOhm_m2": 1.67, "the_bulk's_per_fOhm_m2": 2.33, "over_the_bulk's": 0.717, "quanta_with_the_chemical_potential_shifted_by_eV": {"-0.2": 30.3, "-0.1": 30.1, "+0.1": 28.8, "+0.2": 30.6}, "conductivity_over_the_bulk's_if_all_states_had_one_lifetime": 0.54}, "[001]": {"in_quanta_of_2e2_over_h_per_nm_of_width": 24.2, "per_area_of_the_cross_section_per_fOhm_m2": 1.4, "the_bulk's_per_fOhm_m2": 2.39, "over_the_bulk's": 0.586, "quanta_with_the_chemical_potential_shifted_by_eV": {"-0.2": 24.2, "-0.1": 23.4, "+0.1": 25.7, "+0.2": 28.1}, "conductivity_over_the_bulk's_if_all_states_had_one_lifetime": 0.354}}, "density_of_states_at_the_chemical_potential_per_eV_and_atom_of_the_conductor": 1.41, "the_bulk's_density_of_states": 1.24, "work_function_eV": 4.8, "excess_energy_eV_per_atom": 0.36, "excess_energy_per_nominal_surface_J_m2": 2.85, "moments_in_the_atoms'_spheres_muB": "none"}, "RPBE": {"lengths_scaled_by": 1.0128, "ballistic_conductance_along": {"[1-10]": {"in_quanta_of_2e2_over_h_per_nm_of_width": 28.5, "per_area_of_the_cross_section_per_fOhm_m2": 1.62, "the_bulk's_per_fOhm_m2": 2.26, "over_the_bulk's": 0.716, "quanta_with_the_chemical_potential_shifted_by_eV": {"-0.2": 29.6, "-0.1": 30.2, "+0.1": 28.6, "+0.2": 30.9}, "conductivity_over_the_bulk's_if_all_states_had_one_lifetime": 0.543}, "[001]": {"in_quanta_of_2e2_over_h_per_nm_of_width": 23.9, "per_area_of_the_cross_section_per_fOhm_m2": 1.36, "the_bulk's_per_fOhm_m2": 2.33, "over_the_bulk's": 0.584, "quanta_with_the_chemical_potential_shifted_by_eV": {"-0.2": 23.4, "-0.1": 23.4, "+0.1": 25.7, "+0.2": 29.0}, "conductivity_over_the_bulk's_if_all_states_had_one_lifetime": 0.354}}, "density_of_states_at_the_chemical_potential_per_eV_and_atom_of_the_conductor": 1.56, "the_bulk's_density_of_states": 1.38, "work_function_eV": 4.52, "excess_energy_eV_per_atom": 0.278, "excess_energy_per_nominal_surface_J_m2": 2.12, "moments_in_the_atoms'_spheres_muB": "none"}, "PBEsol+SOC": {"lengths_scaled_by": 0.9935, "ballistic_conductance_along": {"[1-10]": {"in_quanta_of_2e2_over_h_per_nm_of_width": 27.2, "per_area_of_the_cross_section_per_fOhm_m2": 1.58, "the_bulk's_per_fOhm_m2": 2.28, "over_the_bulk's": 0.691, "quanta_with_the_chemical_potential_shifted_by_eV": {"-0.2": 28.5, "-0.1": 28.5, "+0.1": 27.5, "+0.2": 28.3}, "conductivity_over_the_bulk's_if_all_states_had_one_lifetime": 0.498}, "[001]": {"in_quanta_of_2e2_over_h_per_nm_of_width": 22.6, "per_area_of_the_cross_section_per_fOhm_m2": 1.31, "the_bulk's_per_fOhm_m2": 2.35, "over_the_bulk's": 0.558, "quanta_with_the_chemical_potential_shifted_by_eV": {"-0.2": 21.6, "-0.1": 21.1, "+0.1": 23.7, "+0.2": 24.2}, "conductivity_over_the_bulk's_if_all_states_had_one_lifetime": 0.316}}, "density_of_states_at_the_chemical_potential_per_eV_and_atom_of_the_conductor": 1.42, "the_bulk's_density_of_states": 1.24}}, "agreement_on_the_conductance_per_area": {"[1-10]": {"range_across_methods_as_percent_of_their_mean": 8, "it_is": "below the bulk's in every method"}, "[001]": {"range_across_methods_as_percent_of_their_mean": 18, "it_is": "below the bulk's in every method"}}, "inside_the_film": {"about": "In r²SCAN. The shares of the conductance along [1-10] weigh each state by its projections on the atoms' spheres, which favour d orbitals.", "layers": 10, "spacings_of_the_top_layers_in_the_bulk_and_here_A": [[1.345, 1.193], [1.345, 1.413], [1.345, 1.338]], "percent_of_the_conductance_by_layer_from_the_top": [["Rh", 10.3], ["Rh", 9.9], ["Rh", 9.3], ["Rh", 11.1], ["Rh", 9.3], ["Rh", 9.3], ["Rh", 11.1], ["Rh", 9.3], ["Rh", 9.9], ["Rh", 10.3]]}, "structure_in_r²SCAN": {"repeat_A": [[2.6902, 0.0, 0.0], [0.0, 3.8045, 0.0]], "currents'_directions": {"[1-10]": [1.0, 0.0, 0.0], "[001]": [0.0, 1.0, 0.0]}, "atoms_A": [["Rh", 1.345, 1.902, 7.6], ["Rh", 0.0, 0.0, 8.793], ["Rh", 1.345, 1.902, 10.206], ["Rh", 0.0, 0.0, 11.544], ["Rh", 1.345, 1.902, 12.862], ["Rh", 0.0, 0.0, 14.238], ["Rh", 1.345, 1.902, 15.556], ["Rh", 0.0, 0.0, 16.894], ["Rh", 1.345, 1.902, 18.307], ["Rh", 0.0, 0.0, 19.5]], "their_moments_muB": [0.8, 0.46, 0.03, 0.07, 0.04, -0.04, -0.07, -0.03, -0.46, -0.8]}, "notes_on_the_results": {"doubts": ["It has moments in r²SCAN, unlike the bulk in these runs. r²SCAN tends to overestimate a metal's moments, so they may be too large or spurious.", "The methods differ by over half on the largest moment, which is part of their spread."]}, "run_times": ["r²SCAN relaxation of a bulk crystal, in VASP, 2 runs (1 atoms): 15 to 30 s each on 16 vCPUs (AMD EPYC).", "r²SCAN bands of a bulk crystal, in VASP (1 atoms): 231 s on 16 vCPUs (Intel Xeon).", "PBEsol relaxation of a bulk crystal, in VASP, 2 runs (1 atoms): 5 to 12 s each on 16 vCPUs (AMD EPYC).", "PBEsol bands of a bulk crystal, in VASP (1 atoms): 99 s on 16 vCPUs (AMD EPYC).", "RPBE relaxation of a bulk crystal, in VASP, 2 runs (1 atoms): 14 to 16 s each on 16 vCPUs (AMD EPYC).", "RPBE bands of a bulk crystal, in VASP (1 atoms): 103 s on 16 vCPUs (AMD EPYC).", "PBEsol bands with spin–orbit coupling of a bulk crystal, in VASP (1 atoms): 323 s on 16 vCPUs (AMD EPYC).", "PBEsol relaxation of a film, in VASP, 2 runs (10 atoms): 227 to 349 s each on 16 vCPUs (AMD EPYC, Intel Xeon).", "r²SCAN relaxation of a film, in VASP, 2 runs (10 atoms): 625 to 1,314 s each on 16 vCPUs (AMD EPYC, Intel Xeon).", "r²SCAN single point of a film, in VASP, 3 runs (10 atoms): 799 to 1,304 s each on 16 vCPUs (AMD EPYC, Intel Xeon).", "r²SCAN bands of a film, in VASP (10 atoms): 2,764 s on 16 vCPUs (AMD EPYC).", "r²SCAN single point of a bulk crystal, in VASP (1 atoms): 80 s on 16 vCPUs (AMD EPYC).", "PBEsol bands of a film, in VASP (10 atoms): 1,267 s on 16 vCPUs (Intel Xeon).", "PBEsol single point of a film, in VASP (10 atoms): 693 s on 16 vCPUs (AMD EPYC).", "PBEsol single point of a bulk crystal, in VASP (1 atoms): 42 s on 16 vCPUs (Intel Xeon).", "RPBE bands of a film, in VASP (10 atoms): 1,327 s on 16 vCPUs (Intel Xeon).", "RPBE single point of a film, in VASP (10 atoms): 653 s on 16 vCPUs (AMD EPYC).", "RPBE single point of a bulk crystal, in VASP (1 atoms): 30 s on 16 vCPUs (AMD EPYC).", "PBEsol bands with spin–orbit coupling of a film, in VASP (10 atoms): 2,669 s on 16 vCPUs (AMD EPYC)."]}